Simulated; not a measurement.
{"formula": "Zn2GaPN4", "space_group": "I-4", "property": "self-trapping of a carrier as a small polaron", "of": {"carrier": "hole"}, "method": {"name": "r²SCAN supercell at one k-point, searched from several distortions in PBEsol, with the carrier's self-interaction avoided by taking its energy from an orbital of the distorted, neutral cell and its forces from a run with a twentieth of it, and corrected for the cell's size", "program": "VASP 6.6.1, with our DFT code for the permittivities, and pydefect 0.10.1 for the correction", "known_error": "In 34 cases in oxides and halides, of which only three were free holes, it agreed with measurement on whether a carrier traps itself."}, "notes": ["A starting distortion around a single atom was calculated for N and Zn, and for no other element. The valence-band top is mixed with Zn's 3d levels, which r²SCAN puts too high. That favours a free hole, so a hole that would trap itself may have been missed.", "Only a few of the crystal's bonds and sites were distorted, so a trap elsewhere isn't ruled out.", "The remaining notes are on the crystal's structure and ground state.", "The gap in r²SCAN is typically 20 to 30% too narrow, by our tests."], "caution": "The crystal's structure or ground state is in some doubt; see the notes after the results.", "values": {"trapping_energy_eV": 0.0}, "structure": {"cell": {"a": 4.471, "c": 8.479}, "sites": [["Zn", "2a", 0, 0, 0], ["Zn", "2c", 0, 0.5, 0.25], ["Ga", "2b", 0, 0, 0.5], ["P", "2d", 0, 0.5, 0.75], ["N", "8g", 0.2047, 0.7216, 0.6363]], "relaxed_in": "r²SCAN", "starting_structure": "a calculated one from the Alexandria database"}, "ground_state": {"method": "r²SCAN", "program": "our DFT code", "energy_above_hull_meV_per_atom": 12, "magnetic_order": "none"}, "notes_on_the_results": {"notes": ["The supercell has 80 atoms, and its images lie 9.6 Å apart. In that cell, at one mean-value k-point, away from Γ, VASP relaxed three starting distortions with PBEsol, and then with r²SCAN the lowest that stayed localised and the likeliest that didn't. In r²SCAN, at that k-point, the undistorted cell's highest filled orbital is 69% on N, 25% on Zn and 6% on Ga, counting only what lies within spheres about the atoms.", "No self-trapped hole was found. Held on and around one N (one with 1 Ga, 1 P and 2 Zn neighbours), it costs 0.10 eV more than a free hole at the valence-band top, and is on the verge of spreading out. So the trapping energy is given as 0, though that cost is within this method's error. A large polaron, wider than the cell, isn't ruled out.", "The remaining notes are on the crystal's structure and ground state.", "The crystal lies 12 meV per atom above another structure of this formula, one from our own calculations in space group Pc."]}, "run_times": {"this_property": ["Our DFT code, r²SCAN single point (8 atoms, 5×5×5 k-mesh): 6 s on 4 vCPUs (AMD EPYC).", "Our DFT code, r²SCAN DFPT Γ-point phonons, permittivity and Born charges with their ground state (8 atoms, 5×5×5 k-mesh, further k-points of its own for the field's response): 9 s on 16 vCPUs (AMD EPYC).", "pydefect, finite-size charge corrections, 3 runs: 3 to 4 s each on 4 vCPUs (AMD EPYC), summing to 10 s."]}}